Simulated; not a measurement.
{"formula": "ZrTiAs", "space_group": "I4/mmm", "property": "Bader charges", "method": {"name": "r²SCAN, with Bader's analysis of the density", "program": "our DFT code", "known_error": "In our tests on over 100 crystals, our DFT code's and VASP's mean charges of an element differed by 0.01 e in the median, and by about 0.3 e at most, in perchlorates, where our DFT code's match a calculation with all the electrons."}, "notes": ["A Bader charge is not an oxidation state: in a salt it's usually smaller, and in an alloy it also counts how the atoms share the space.", "Our own script averages the atoms' charges, and gives any maximum of the density on a bond between two like atoms of a non-metal or metalloid to those atoms.", "Electrons between the atoms, as in an electride, count as an atom's unless the density has a maximum there."], "values": {"mean_charges_e": {"Zr": 1.24, "Ti": 0.71, "As": -1.95}, "mean_basin_volumes_Å3": {"Zr": 16.3, "Ti": 12.8, "As": 24.0}}, "structure": {"cell": {"a": 3.778, "c": 14.876}, "sites": [["Zr", "4e", 0, 0, 0.1791], ["Ti", "4c", 0, 0.5, 0], ["As", "4e", 0, 0, 0.3709]], "relaxed_in": "r²SCAN", "starting_structure": "a measured one from the Crystallography Open Database"}, "ground_state": {"method": "r²SCAN", "program": "our DFT code", "energy_above_hull_meV_per_atom": 0, "magnetic_order": "none"}, "run_times": {"this_property": ["Our DFT code, r²SCAN single point with Bader charges (6 atoms, 800 k-points): 12 s on 4 vCPUs (AMD EPYC)."]}}